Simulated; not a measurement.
{"material": "amorphous SiO₂/largely crystalline HfO₂ with an oxide layer of 75% Gd and 25% Ra", "family": "dipole layers between amorphous silica and largely crystalline hafnia", "design": {"dopant": "Gd", "codopant": "Ra", "share": 25}, "added_cations_1e14_per_cm2": {"Gd": 5.44, "Ra": 1.81}, "method": "Learned potentials made this structure. NEP89 quenched the two films, and PET-MAD relaxed them, and then, with every mass set to 25 u, melted the middle of the stack at 5000 K, held it at 3200 K for 4.5 ps, cooled it to 1400 K in 9 ps and then to 100 K, and relaxed it. r²SCAN in VASP at 420 eV (PAW, Γ point, dipole correction) then relaxed it for up to 12 steps, towards 0.12 eV/Å. Atoms tagged 0 stayed where the potentials put them, and those tagged 2 moved as one body. A threshold shift is the vacuum step of a blank, which is the same stack with a layer of HfO₂, less this stack's. The learned potential is poor for open 4f shells, so it melted Y in place of Gd, and only the DFT relaxation tells the two apart. There Gd is trivalent, with its 4f electrons held in the core, so their levels are left out of the gap. Our DFT code has no PAW file of Eu, Gd or Yb with 4f in the core, so VASP calculated these cells. The undoped ones are our DFT code's.", "check_against_measurements": "This method missed its check: for six elements, differences between mean shifts were 0.32 V off, where 0.25 was allowed and predicting no change gives 0.44. That supports a large change's direction, and not its size. The other quantities are unchecked. Measured with Gd alone, in other stacks: about −0.35 V from a cap of unknown dose, though +0.11 V without the gate's silicon overlayer (Caraveo-Frescas et al., Applied Physics Letters, 2012). No measured shift was compared for Ra.", "limits": "There is no silicon channel, gate metal or fixed charge, and the layer was put at the interface by hand. The potentials have no explicit long-range electrostatics. PET-MAD's energies favour large dipoles more than r²SCAN's do, so it probably exaggerates differences between layers. The slab's free faces can set its gap. The melt's height is fixed by an assumed volume for each oxide, which the added thickness mostly repeats.", "note": "This is one small glass. Its step scatters from glass to glass by 0.6 to 1.2 V, depending on the layer, so only the mean of many is a prediction. A state's shares are of its weight inside VASP's PAW spheres, and another division would give other shares.", "zero_of_the_shifts": "The blank only adds HfO₂ to HfO₂, which should shift nothing, yet its vacuum step lies 0.26 ± 0.05 V from that of the stack with no layer, for an unknown cause. So the zero of these shifts is unsure by about that much, and those from the blank were mostly more negative than the measured ones.", "threshold_shift_of_all_cells_V": {"mean": -0.665, "standard_error": 0.073, "cells": 128, "mean_from_the_stack_with_no_layer": -0.4}, "r2SCAN": {"vacuum_step_hafnia_less_silica_eV": -1.098, "slab_gap_eV": 3.895, "highest_filled_state_shares": {"Si": 0.0, "O": 0.91, "Hf": 0.04, "Gd": 0.04, "Ra": 0.01}, "lowest_empty_state_shares": {"Si": 0.06, "O": 0.32, "Hf": 0.13, "Gd": 0.32, "Ra": 0.16}, "threshold_shift_V": -0.306, "largest_force_left_eV_per_angstrom": 0.094, "dopants": {"Gd": {"effective_coordination_number": 4.54, "oxygen_bond_angstrom": 2.244, "share_of_its_oxygens_on_Si": 0.68, "share_of_its_oxygens_on_Hf": 0.36}, "Ra": {"effective_coordination_number": 5.74, "oxygen_bond_angstrom": 2.882, "share_of_its_oxygens_on_Si": 0.31, "share_of_its_oxygens_on_Hf": 0.62}}, "Si_O_Si_bridges": 38, "oxygens_on_one_Si": 20, "O_O_bonds": 0}, "structure_from_the_learned_potentials": {"cell_angstrom": [10.5, 10.5, 29.0], "elements": "Si O Si O O Si Si O Si O O O O Si O Si O O O O Si O Si O O Si Si Si O O O O Si O O Si O O O Si O O O Si O Si O O O O O O O Si Si O O O O O O O Si Si Si O Si O O Si O O O Hf O O O Hf Hf O Hf O O O O O O O O O O Hf O O O Hf O O O Hf O O O O O Hf O O O Hf O Hf O Hf Hf O Hf O O O O O Hf Hf O Hf Hf O O O Hf O Hf Hf O O Hf O O O Hf O Hf Hf O Gd O O O Gd O O O Ra O Gd Ra Gd O Gd Gd O O", "tags": "0000110001101111111110100001111010101101010011010100110011100000000011001221112122121221222111111121221122212212212212111222111122122112212221111111111111111111111", "positions_angstrom": [[4.75, 7.036, 8.439], [2.42, 5.132, 5.693], [0.911, 1.338, 5.958], [9.968, 1.146, 5.189], [1.975, 6.614, 12.323], [7.153, 5.508, 9.071], [4.015, 5.354, 6.071], [6.361, 6.863, 8.649], [9.177, 10.267, 5.622], [0.388, 5.013, 10.049], [8.772, 2.033, 11.953], [8.077, 5.046, 7.792], [1.463, 2.38, 18.138], [4.646, 0.445, 10.964], [5.905, 4.62, 9.827], [9.551, 8.628, 12.351], [3.015, 4.464, 10.112], [9.774, 7.151, 11.632], [4.658, 0.527, 9.316], [1.565, 8.637, 9.9], [1.766, 4.927, 9.103], [4.184, 5.686, 7.68], [3.802, 9.148, 15.281], [8.884, 2.545, 7.904], [4.571, 6.675, 5.283], [6.017, 2.934, 6.046], [1.333, 4.062, 6.287], [9.79, 0.918, 11.305], [0.557, 9.056, 12.851], [4.642, 4.844, 12.104], [5.396, 9.279, 14.937], [9.097, 10.41, 7.262], [2.84, 6.252, 16.022], [2.568, 8.235, 5.302], [3.771, 9.677, 11.451], [8.727, 3.839, 6.931], [2.492, 5.595, 14.602], [7.008, 1.517, 9.496], [7.56, 3.459, 5.841], [9.754, 6.233, 10.285], [10.188, 4.301, 6.294], [4.264, 1.961, 11.46], [1.618, 2.688, 5.452], [0.97, 7.788, 8.655], [1.914, 6.441, 8.569], [1.255, 5.764, 13.521], [4.386, 8.223, 7.379], [0.021, 6.42, 14.349], [6.209, 0.022, 7.298], [9.949, 1.045, 9.709], [0.701, 8.116, 7.12], [10.209, 9.089, 5.102], [8.258, 5.594, 10.255], [5.952, 5.369, 13.162], [6.171, 10.5, 5.668], [0.667, 1.459, 7.558], [9.972, 7.268, 9.074], [6.221, 6.84, 12.577], [4.262, 6.77, 10.008], [5.818, 1.536, 5.207], [7.659, 10.104, 5.092], [1.819, 3.884, 7.808], [4.148, 8.184, 5.756], [5.887, 1.155, 8.408], [1.2, 8.951, 5.816], [4.926, 4.071, 5.654], [9.696, 1.158, 8.148], [5.078, 9.391, 5.167], [3.9, 7.569, 15.999], [4.458, 5.198, 10.524], [1.77, 10.483, 5.828], [5.759, 2.565, 7.617], [1.645, 7.11, 16.725], [4.319, 2.453, 23.484], [0.319, 9.457, 21.895], [6.879, 4.222, 20.275], [3.753, 9.674, 19.162], [5.696, 9.344, 19.614], [6.985, 7.703, 22.381], [6.714, 5.722, 17.945], [4.322, 5.952, 23.482], [3.176, 0.704, 23.905], [0.007, 9.303, 15.778], [5.618, 7.702, 23.853], [4.059, 2.116, 18.447], [0.321, 5.955, 21.895], [5.57, 9.456, 21.897], [2.647, 1.926, 14.133], [0.366, 4.203, 23.85], [8.095, 2.453, 22.092], [8.098, 5.953, 22.09], [2.752, 4.028, 18.677], [1.646, 7.938, 20.292], [2.864, 9.097, 13.975], [6.924, 2.772, 18.006], [5.774, 5.925, 19.766], [9.869, 1.532, 14.729], [8.164, 7.784, 16.108], [8.426, 4.203, 23.903], [10.48, 5.918, 19.566], [5.567, 2.454, 21.896], [3.178, 7.704, 23.904], [9.736, 5.931, 17.65], [4.49, 7.21, 18.841], [0.316, 2.452, 21.892], [9.571, 2.452, 23.48], [3.175, 4.204, 23.908], [7.045, 4.124, 12.938], [5.617, 4.202, 23.853], [9.574, 9.452, 23.483], [8.402, 8.647, 13.443], [9.57, 5.952, 23.48], [0.369, 0.704, 23.852], [0.172, 2.326, 19.772], [1.734, 4.203, 22.379], [2.848, 9.454, 22.093], [2.195, 8.516, 11.847], [5.57, 5.953, 21.896], [6.426, 0.7, 20.118], [1.298, 9.481, 18.218], [1.489, 3.948, 20.274], [8.428, 0.705, 23.907], [4.321, 9.454, 23.482], [6.984, 0.703, 22.382], [6.692, 7.686, 20.292], [0.09, 9.448, 19.846], [10.068, 7.409, 16.026], [4.412, 4.336, 19.68], [2.845, 2.454, 22.094], [2.848, 5.952, 22.093], [5.78, 2.591, 19.608], [5.618, 0.705, 23.854], [1.734, 0.703, 22.378], [8.214, 4.391, 17.68], [9.642, 7.747, 19.623], [8.096, 9.454, 22.099], [1.736, 7.703, 22.379], [6.37, 9.228, 17.814], [8.427, 7.7, 23.907], [0.368, 7.705, 23.851], [6.984, 4.203, 22.379], [9.596, 0.657, 19.296], [2.595, 7.842, 18.575], [2.642, 0.58, 18.275], [3.215, 10.26, 16.363], [6.182, 7.403, 16.567], [0.748, 1.168, 12.029], [1.59, 0.73, 20.205], [5.521, 5.383, 14.718], [2.298, 2.716, 12.259], [9.201, 9.89, 11.379], [6.087, 0.244, 11.741], [9.534, 3.981, 19.293], [4.761, 2.96, 15.471], [8.471, 3.89, 15.852], [9.256, 3.358, 13.873], [8.467, 0.225, 16.692], [6.359, 8.907, 12.971], [1.855, 5.898, 18.862], [6.7, 2.479, 11.326], [1.079, 0.266, 14.398], [3.376, 4.98, 16.91], [0.776, 4.275, 13.055]]}, "structure_after_r2SCAN": {"cell_angstrom": [10.5, 10.5, 29.0], "elements": "Si O Si O O Si Si O Si O O O O Si O Si O O O O Si O Si O O Si Si Si O O O O Si O O Si O O O Si O O O Si O Si O O O O O O O Si Si O O O O O O O Si Si Si O Si O O Si O O O Hf O O O Hf Hf O Hf O O O O O O O O O O Hf O O O Hf O O O Hf O O O O O Hf O O O Hf O Hf O Hf Hf O Hf O O O O O Hf Hf O Hf Hf O O O Hf O Hf Hf O O Hf O O O Hf O Hf Hf O Gd O O O Gd O O O Ra O Gd Ra Gd O Gd Gd O O", "tags": "0000110001101111111110100001111010101101010011010100110011100000000011001221112122121221222111111121221122212212212212111222111122122112212221111111111111111111111", "positions_angstrom": [[4.75, 7.036, 8.439], [2.42, 5.132, 5.693], [0.911, 1.338, 5.958], [9.968, 1.146, 5.189], [1.928, 6.484, 12.082], [7.138, 5.493, 9.054], [4.015, 5.354, 6.071], [6.361, 6.863, 8.649], [9.177, 10.267, 5.622], [0.356, 4.958, 9.986], [8.734, 1.857, 11.944], [8.077, 5.046, 7.792], [1.508, 1.929, 17.84], [4.657, 0.389, 10.918], [5.881, 4.601, 9.768], [9.581, 8.526, 12.32], [3.021, 4.449, 10.075], [9.737, 7.051, 11.613], [4.655, 0.522, 9.279], [1.566, 8.668, 9.859], [1.761, 4.916, 9.096], [4.184, 5.686, 7.68], [3.855, 8.831, 15.091], [8.884, 2.545, 7.904], [4.571, 6.675, 5.283], [6.017, 2.934, 6.046], [1.333, 4.062, 6.287], [9.779, 0.781, 11.278], [0.6, 8.919, 12.775], [4.668, 4.785, 12.054], [5.441, 9.007, 14.762], [9.097, 10.41, 7.262], [2.907, 5.911, 15.763], [2.568, 8.235, 5.302], [3.782, 9.62, 11.365], [8.727, 3.839, 6.931], [2.569, 5.391, 14.293], [7.071, 1.449, 9.433], [7.56, 3.459, 5.841], [9.74, 6.176, 10.246], [10.188, 4.301, 6.294], [4.32, 1.911, 11.417], [1.618, 2.688, 5.452], [0.97, 7.788, 8.655], [1.909, 6.437, 8.581], [1.277, 5.597, 13.29], [4.386, 8.223, 7.379], [0.058, 6.201, 14.173], [6.209, 0.022, 7.298], [9.942, 1.005, 9.699], [0.701, 8.116, 7.12], [10.209, 9.089, 5.102], [8.244, 5.538, 10.231], [6.006, 5.278, 13.043], [6.171, 10.5, 5.668], [0.667, 1.459, 7.558], [9.974, 7.244, 9.066], [6.356, 6.683, 12.358], [4.258, 6.764, 10.009], [5.818, 1.536, 5.207], [7.659, 10.104, 5.092], [1.819, 3.884, 7.808], [4.148, 8.184, 5.756], [5.887, 1.155, 8.408], [1.2, 8.951, 5.816], [4.926, 4.071, 5.654], [9.696, 1.158, 8.148], [5.078, 9.391, 5.167], [3.894, 7.292, 15.844], [4.45, 5.172, 10.49], [1.77, 10.483, 5.828], [5.759, 2.565, 7.617], [1.681, 6.682, 16.509], [4.354, 1.97, 23.16], [0.353, 8.974, 21.572], [6.917, 3.746, 19.958], [3.806, 9.231, 18.867], [5.732, 8.863, 19.329], [7.02, 7.22, 22.057], [6.742, 5.266, 17.696], [4.356, 5.469, 23.159], [3.21, 0.221, 23.582], [0.051, 8.964, 15.67], [5.652, 7.218, 23.53], [4.095, 1.672, 18.179], [0.356, 5.472, 21.571], [5.604, 8.973, 21.573], [2.712, 1.733, 14.081], [0.401, 3.72, 23.526], [8.13, 1.97, 21.768], [8.132, 5.47, 21.766], [2.795, 3.579, 18.353], [1.683, 7.447, 20.005], [2.954, 8.744, 13.762], [6.924, 2.302, 17.708], [5.794, 5.459, 19.48], [9.937, 1.33, 14.68], [8.235, 7.397, 15.915], [8.46, 3.72, 23.579], [10.559, 5.457, 19.276], [5.601, 1.971, 21.573], [3.212, 7.221, 23.581], [9.767, 5.444, 17.397], [4.547, 6.781, 18.602], [0.35, 1.969, 21.569], [9.605, 1.969, 23.156], [3.209, 3.721, 23.584], [7.05, 4.007, 12.896], [5.651, 3.719, 23.529], [9.608, 8.969, 23.16], [8.438, 8.619, 13.424], [9.605, 5.469, 23.157], [0.404, 0.221, 23.529], [0.229, 1.861, 19.467], [1.768, 3.72, 22.056], [2.882, 8.971, 21.769], [2.236, 8.406, 11.773], [5.604, 5.47, 21.572], [6.452, 0.228, 19.839], [1.397, 9.02, 17.96], [1.577, 3.461, 19.968], [8.462, 0.222, 23.584], [4.356, 8.97, 23.158], [7.018, 0.22, 22.058], [6.745, 7.204, 19.994], [0.144, 9.005, 19.524], [10.127, 7.08, 15.897], [4.457, 3.882, 19.344], [2.879, 1.971, 21.771], [2.883, 5.469, 21.77], [5.802, 2.105, 19.313], [5.652, 0.222, 23.531], [1.768, 0.22, 22.054], [8.219, 3.951, 17.508], [9.733, 7.298, 19.25], [8.13, 8.971, 21.776], [1.77, 7.22, 22.055], [6.386, 8.814, 17.551], [8.461, 7.218, 23.583], [0.403, 7.222, 23.528], [7.018, 3.72, 22.055], [9.658, 0.204, 19.016], [2.659, 7.404, 18.316], [2.696, 0.151, 18.021], [3.194, 9.953, 16.097], [6.232, 6.944, 16.3], [0.727, 1.007, 12.012], [1.635, 0.268, 19.916], [5.582, 5.384, 14.598], [2.315, 2.534, 12.22], [9.207, 9.747, 11.301], [6.109, 0.19, 11.663], [9.605, 3.513, 19.048], [5.043, 2.77, 15.326], [8.292, 3.57, 15.65], [9.332, 3.155, 13.785], [8.334, -0.227, 16.36], [6.402, 8.773, 12.786], [1.915, 5.429, 18.585], [6.696, 2.447, 11.254], [1.141, 0.061, 14.406], [3.436, 4.613, 16.612], [0.787, 4.114, 12.848]]}, "run_times": ["melt and quench of 2 cells with the learned potential PET-MAD, 64 runs (163 atoms): 2,218 to 5,334 s each on 4 vCPUs (AMD EPYC, Intel Xeon).", "r²SCAN relaxation in VASP, 128 runs (163 atoms): 1,166 to 4,806 s each on 16 vCPUs (AMD EPYC, Intel Xeon).", "HSE06 single point in VASP, 4 runs (163 atoms): 1,309 to 2,585 s each on 16 vCPUs (AMD EPYC, Intel Xeon)."]}